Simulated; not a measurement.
{"fragment": "CH2CHO", "formula": "C2H3O", "face": "Pt(111)", "about": "Part of a network of reactions for the thermal atomic layer deposition of Pt on itself. The slab was cut from the crystal at rev-vdW-DF2's lattice (a = 3.954 Å), and is 6.8 Å thick, with its lowest 50% of atoms held. In rev-vdW-DF2's tests of this slab with Cl, CO and an adatom, a finer k-mesh than the energies' moved an energy of adsorption by up to 0.02 eV (1.5%), a wider cell (where the site was the same) by 0.03 eV (1.7%), and more held layers by 0.04 eV (2.7%), where the percentages are of those energies' mean size.", "method": "Plane-wave PAW DFT. rev-vdW-DF2 made the structures and vibrations, from starts that learned potentials proposed, and r²SCAN+rVV10, optB88-vdW and RPBE are single points on those structures. optB88-vdW is close kin to rev-vdW-DF2, so their agreement shows little, and RPBE has no dispersion, so it binds large fragments too weakly. A star marks what is adsorbed. Each fragment is alone in its cell on a clean face, where a film that grows is crowded and rough. Energies are electronic, with no zero-point energy unless they say so. The slab is Pt76, with its lowest 38 atoms held, in a cell of 1.29 nm² by 25 Å, with a dipole correction. Its k-mesh is 2×2 shifted for structures and 3×3 shifted for energies, which are extrapolated from a Gaussian smearing of 0.2 eV. Each energy had a search for lower electronic states. rev-vdW-DF2's also tested for a magnet, and the other methods have spin only where it found one. Free molecules and solids were relaxed in rev-vdW-DF2 too, in cells and meshes of their own, and each method has one cutoff for them and the slab. Atoms count as bonded within 1.22 times the sum of their covalent radii plus 0.1 Å, and hollows of different stacking aren't told apart. Wavenumbers are with the slab held still, so by the reduced mass the stretch of a bond to one of its atoms is too low, by up to about half where that atom is much the lighter.", "search": "The learned potential PET-MAD relaxed 112 starts, which were made by docking it at random sites. It then tried 64 changes to the lowest. Another learned potential relaxed 144 more starts. DFT relaxed 3 of the proposed structures.", "known_errors": ["Against 9 binding energies of H, O and small molecules on Ru, Rh and Ir, derived from measurements, the mean absolute error was 0.33 eV (29% of the mean size) in rev-vdW-DF2, 0.49 (43%) in r²SCAN+rVV10, 0.33 (29%) in optB88-vdW and 0.29 (25%) in RPBE. In rev-vdW-DF2, all of them were too strong. RPBE's error is mostly that of NH₃ and two alkanes, which it binds too weakly or not at all. In rev-vdW-DF2, 7 differences between them of over 0.2 eV (0.61 on average) were 25% off, and 100% had the right sign. So rev-vdW-DF2 missed our pass mark (0.2 eV and 25%, with differences under 50% off and 85% right in sign). Trends between faces are barely tested. No measured case had a halogen, a precursor or a large ligand, or was on Mo or a compound.", "A random 75 early fragments were searched again, about three times as hard and from another seed. In rev-vdW-DF2 that found a state over 0.1 eV lower (3% of a mean formation energy) in 6 of them, by at most 0.8 eV. The larger ones among them had had about 50 to 65 starts on PET-MAD, where later ones have 112."], "formation_energy_eV": {"reaction": "2 CH4(g) + H2O(g) → CH2CHO* + 3.5 H2(g)", "rev-vdW-DF2": 2.21, "r²SCAN+rVV10": 2.3, "optB88-vdW": 2.15, "RPBE": 3.23, "range": "1.08 eV, 44% of their mean size (0.15 eV without RPBE)", "signs": "agree"}, "in_rev-vdW-DF2": {"bonded": "C to 1 Pt; O to 1 Pt", "bonds_to_the_slab_Å": {"C1–Pt(s)": [2.05], "O6–Pt(s)": [2.18]}, "own_bonds_Å": {"C1–H2": 1.11, "C1–H3": 1.11, "C1–C4": 1.47, "C4–H5": 1.11, "C4–O6": 1.24}, "bader_charge_e": -0.02, "bader_charges_e": {"C1": -0.09, "H2": 0.07, "H3": 0.06, "C4": 0.9, "H5": 0.07, "O6": -1.03}, "work_function_eV": {"clean": 5.95, "with_it": 5.16}, "d_band_centre_of_the_bonded_atoms_when_clean_eV": -2.18, "largest_move_of_a_slab_atom_Å": 0.15, "wavenumbers_cm-1": "66 104 132 195 249 469 547 691 832 920 1102 1150 1315 1335 1594 2872 2892 2920", "poses_and_their_eV_above_it_on_the_structures_mesh": [["C to 1 Pt; O to 1 Pt", 0.0], ["C to 1 Pt (×2); O to 1 Pt", 0.02]], "structure_Å": "C1 0.00 0.00 2.20; H2 -0.81 -0.64 2.59; H3 -0.19 1.00 2.63; C4 1.25 -0.50 2.79; H5 1.30 -0.48 3.90; O6 2.25 -0.96 2.23; Pt(s) -0.16 0.08 0.15; Pt(s) 2.44 -1.03 0.06"}, "run_times": ["a search for a fragment's poses with the learned potential PET-MAD (82 atoms): 722 s on 16 vCPUs (AMD EPYC).", "relaxations with a learned potential, and not DFT (82 atoms): 29 s on one shared H100.", "rev-vdW-DF2 relaxation of a slab, 4 runs (76 to 82 atoms): 85 to 485 s each on 16 vCPUs (AMD EPYC, Intel Xeon).", "rev-vdW-DF2 single point on a slab, with a search for lower electronic states, 4 runs (76 to 82 atoms): 26 to 744 s each on 16 vCPUs (AMD EPYC).", "r²SCAN+rVV10 single point on a slab, with a search for lower electronic states, 2 runs (76 to 82 atoms): 201 to 316 s each on 16 vCPUs (AMD EPYC).", "optB88-vdW single point on a slab, with a search for lower electronic states, 2 runs (76 to 82 atoms): 77 to 106 s each on 16 vCPUs (AMD EPYC).", "RPBE single point on a slab, with a search for lower electronic states, 2 runs (76 to 82 atoms): 88 to 114 s each on 16 vCPUs (Intel Xeon).", "rev-vdW-DF2 force constants of an adsorbate by finite differences in the DFT code (82 atoms): 1,040 s on 16 vCPUs (AMD EPYC)."]}